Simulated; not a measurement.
{"material": "A free film of wurtzite (P6₃mc) ZnO with (0001) faces, 10 layers of cations thick, in a 2×2 cell, at its crystal's own lattice, with 2 × (OH⁻ added on the polarisation's positive face and H⁺ added on its negative one) in the cell", "series": ["A free film of wurtzite (P6₃mc) ZnO with (0001) faces, 10 layers of cations thick, in a 2×2 cell, at its crystal's own lattice. What changes is what cancels the polarisation's bound charge.", "A free film of wurtzite (P6₃mc) ZnO with (0001) faces, in a 2×2 cell, at its crystal's own lattice, with 2 × (OH⁻ added on the polarisation's positive face and H⁺ added on its negative one) in the cell. What changes is the thickness."], "method": "Plane-wave PAW DFT in VASP 6.6.1, with static nuclei and a 600 eV cutoff, on a neutral periodic film of Zn40O42H4 with 14 Å of vacuum and a dipole correction. It was cut from the crystal's r²SCAN+rVV10 structure (indexed on a cell of 3.231, 3.231 and 5.200 Å at 90.0°, 90.0° and 120.0°), with a face of 6.461 × 6.461 Å at 60.0°. Energies are on a 3×3 k-mesh. Levels are on a 3×3 one with Γ, which can miss a band's edge, and so are HSE06's energies, as differences from r²SCAN+rVV10's. One-shot HSE06 is HSE06's energy and levels on r²SCAN+rVV10's orbitals, without self-consistency. There is no vibrational energy, substrate or electrode. The learned potential PET-MAD, with an electrostatic term of ours, relaxed 882 arrangements of a face on 1 cut of the crystal, with the inside held, and then 29 whole films. With its steps, r²SCAN+rVV10 relaxed 3 structures, and this is the lowest that keeps the phase. The others ended +0.07 and +0.08 eV from it. No larger cell was searched, and no other phase unless the film fell into it. Its cations were cut only as they can be in the face's smallest cell. Every atom was free, with no symmetry. The other functionals' values are single points on that structure and on its crystal's. By our own marks, a film keeps its phase if at most a twentieth of its middle layers' bonds break, as few are new, and as vectors they lie within 0.28 Å of the crystal's on average. A bond that moves by over 1.2 Å counts as broken.", "known_errors": ["We have no measured energy for this sort of ending.", "The crystals' ionisation energies in HSE06, one-shot or self-consistent, against 9 from photoemission on oxides and GaN: 7% off on average (our mark is 10%), and 3 are too large in size; the changes between them are 71% off (mark 50%), and 24 of 27 go the right way. This missed our marks.", "A search with twice the effort, from another seed, found a lower form, by over 0.02 J/m², in 3 of 34 films with an ending or moved ions that keep their phase. The largest gain was 0.09 J/m², or 8% of their mean surface energy.", "The records give the forms so found, but a film with no such start may have missed as much.", "With hydrogen on the faces, the levels depend on which of several nearly tied arrangements is lowest. In 33 of our first 94 watered films with several forms, those within 0.1 eV of each other differed by over 0.5 eV in the vacuum's step, and by up to 1.9 eV, or 30% of an ionisation energy.", "In PBEsol, Quantum ESPRESSO's energies for each area differ from VASP's by 1.1% on average, in 82 of our bare films.", "On average over the 27 of our bare ZnO films that had both, one-shot HSE06 differs from self-consistent HSE06 by 0.4% in the energy for each area, +0.32 eV (+5.0%) in the ionisation energy and +0.09 eV (+3.4%) in the gap."], "thickness_at_the_crystal's_density_nm": 2.6, "r²SCAN+rVV10_phase": "Of the 80 bonds that its middle has as cut, it has broken 0, and it has made 0 new. As vectors they lie 0.02 Å from the crystal's. The coordination there is 4.0. So it keeps its phase.", "energies": {"about": "The film's energy over that of its crystal and the gases, for the area of its two faces, so it's their mean. The cell takes up 2 H2O, as free molecules at 0 K.", "surface_energy_J_per_m2": {"r²SCAN+rVV10": 0.615, "r²SCAN": 0.489, "PBEsol": 0.461, "LDA": 0.493, "one-shot HSE06": 0.443, "spread_as_percent_of_the_main_value": 28}, "the_compound's_usual_phase": "wurtzite (P6₃mc)", "the_film's_energy_over_that_phase's_crystal_and_the_gases_meV_per_cation": {"r²SCAN+rVV10": 69.4, "r²SCAN": 55.2, "PBEsol": 52.0, "LDA": 55.6, "one-shot HSE06": 50.0}, "energy_of_the_change_from_the_bare_film_eV": {"for": "each pair of charges", "r²SCAN+rVV10": -3.474, "r²SCAN": -3.427, "PBEsol": -3.021, "LDA": -3.096, "methods_agree_on_the_sign": "yes"}}, "r²SCAN+rVV10_stress": {"about": "The film's stress beyond its crystal's, as the mean of its two faces. It's positive where a face would shrink, and x is along the cell's first axis.", "surface_stress_N_per_m": {"xx": 1.35, "yy": 1.21, "xy": 0.02}}, "r²SCAN+rVV10_polarisation": {"the_crystal's_bound_charge_by_formal_charges": "1.92 e on each face of the cell (85 μC/cm²), positive on the top", "opposite_charge_of_the_moved_ions_e": 2, "cations'_mean_shift_against_the_anions_along_x_y_and_the_normal_A": {"in_the_crystal": [0.0, 0.0, 0.624], "in_the_film's_middle": [0.0, 0.0, 0.642]}, "about_that_shift": "The film's is the crystal's, plus the mean change in each middle cation's offset from the centre of the 5 anions that are its nearest in the unstrained crystal.", "that_shift_in_the_middle_along_the_crystal's_as_percent_of_it": 103}, "levels_eV": {"the_top's_vacuum_over_the_bottom's": {"r²SCAN+rVV10": -0.07, "r²SCAN": -0.06, "PBEsol": -0.05, "LDA": -0.09}, "about_the_edges": "Against the vacuum beside each face. The film's own edges are its last filled and first empty levels, wherever in the film they lie. The crystal's edges are those of the bulk, placed by the mean potential at the middle layers' cations, so they leave out surface states and confinement.", "the_film's_own_edges": {"r²SCAN+rVV10": {"top": {"ionisation_energy": 4.26, "electron_affinity": 3.35}, "bottom": {"ionisation_energy": 4.32, "electron_affinity": 3.42}, "gap": 0.91}, "one-shot HSE06": {"top": {"ionisation_energy": 5.31, "electron_affinity": 3.07}, "bottom": {"ionisation_energy": 5.38, "electron_affinity": 3.13}, "gap": 2.24}}, "the_crystal's_edges": {"r²SCAN+rVV10": {"top": {"ionisation_energy": 4.55, "electron_affinity": 3.36}, "bottom": {"ionisation_energy": 4.61, "electron_affinity": 3.43}, "gap": 1.18}, "one-shot HSE06": {"top": {"ionisation_energy": 5.61, "electron_affinity": 3.03}, "bottom": {"ionisation_energy": 5.68, "electron_affinity": 3.1}, "gap": 2.58}}, "a_triplet's_energy_over_this_state_in_r²SCAN+rVV10": "about 2.4. "}, "r²SCAN+rVV10_structure": {"about": "Coordinations are Hoppe's effective ones, with their weighted bond lengths. An anion's charge is Bader's, with its hydrogens'. A face's anions are those down to 1.2 Å under its outer layer of cations.", "space_group_within_0.05_A": "P1", "its_cut_leaves_two_like_faces": false, "the_crystal": {"coordination": 4.0, "bond_A": 1.969, "bader_charge_e": 1.27, "anions": ["8 O on 4 cations at 1.97 Å, -1.27 e"]}, "layers_of_cations_from_the_top": {"coordination": [4.3, 4.0, 4.0, 4.0, 4.0, 4.0, 4.0, 4.0, 4.0, 3.8], "bond_A": [2.029, 1.974, 1.971, 1.97, 1.971, 1.97, 1.97, 1.97, 1.971, 1.956], "bader_charge_e": [1.29, 1.27, 1.27, 1.27, 1.27, 1.27, 1.27, 1.27, 1.27, 1.26]}, "spacings_between_them_A": [2.622, 2.601, 2.606, 2.606, 2.607, 2.605, 2.606, 2.605, 2.613], "their_changes_from_the_crystal's_percent": [0.9, 0.0, 0.2, 0.2, 0.3, 0.2, 0.2, 0.2, 0.5], "each_face's_anions_and_any_foreign_ones_inside": {"top": ["4 O on 4 cations at 1.98 Å, -1.26 e", "2 OH on 3 cations at 2.17 Å, -0.69 e"], "bottom": ["2 O on 3 cations at 1.89 Å, -1.25 e", "2 OH on 3 cations at 2.05 Å, -0.65 e"]}, "cell_A": [[6.461, 0.0, 0.0], [3.231, 5.596, 0.0], [0.0, 0.0, 41.3]], "fractional_positions": {"H": "0.0627 0.9689 0.8301; 0.0626 0.4689 0.8301; 0.3350 0.8377 0.1699; 0.8350 0.3377 0.1699", "O": "0.0389 0.9808 0.8071; 0.0389 0.4808 0.8071; 0.6622 0.1691 0.7651; 0.6622 0.6691 0.7651; 0.1719 0.6643 0.7563; 0.1719 0.1643 0.7563; 0.8249 0.3379 0.6985; 0.8249 0.8379 0.6985; 0.3423 0.3291 0.6966; 0.3423 0.8291 0.6966; 0.1624 0.1692 0.6349; 0.1624 0.6692 0.6349; 0.6684 0.6663 0.6341; 0.6684 0.1663 0.6341; 0.3321 0.3342 0.5716; 0.3321 0.8342 0.5716; 0.8332 0.8337 0.5711; 0.8332 0.3337 0.5711; 0.1668 0.6668 0.5083; 0.6658 0.1673 0.5083; 0.1668 0.1668 0.5083; 0.6658 0.6673 0.5082; 0.8329 0.8336 0.4452; 0.8329 0.3336 0.4452; 0.3328 0.3337 0.4452; 0.3328 0.8336 0.4451; 0.6661 0.6670 0.3821; 0.1660 0.1670 0.3821; 0.6660 0.1669 0.3821; 0.1659 0.6669 0.3820; 0.3327 0.8336 0.3192; 0.8327 0.3336 0.3192; 0.8325 0.8335 0.3189; 0.3325 0.3335 0.3189; 0.1646 0.1661 0.2559; 0.6646 0.6661 0.2559; 0.1663 0.6679 0.2557; 0.6663 0.1679 0.2557; 0.3331 0.8359 0.1932; 0.8331 0.3359 0.1932; 0.3343 0.3369 0.1928; 0.8343 0.8369 0.1927", "Zn": "0.8630 0.3186 0.7798; 0.8630 0.8186 0.7798; 0.3189 0.3408 0.7732; 0.3189 0.8408 0.7732; 0.6661 0.1672 0.7164; 0.6661 0.6672 0.7164; 0.1669 0.6668 0.7096; 0.1669 0.1668 0.7096; 0.8275 0.3368 0.6509; 0.8275 0.8368 0.6509; 0.3358 0.3325 0.6492; 0.3358 0.8325 0.6492; 0.1647 0.1679 0.5872; 0.1647 0.6679 0.5872; 0.6672 0.6667 0.5866; 0.6672 0.1667 0.5866; 0.3327 0.3339 0.5240; 0.3327 0.8339 0.5240; 0.8332 0.8336 0.5237; 0.8332 0.3336 0.5237; 0.1664 0.6669 0.4607; 0.6660 0.1671 0.4607; 0.1664 0.1668 0.4607; 0.6660 0.6671 0.4607; 0.8328 0.8337 0.3977; 0.8327 0.3335 0.3976; 0.3327 0.3337 0.3976; 0.3326 0.8336 0.3976; 0.6663 0.6672 0.3346; 0.1663 0.1672 0.3346; 0.6656 0.1666 0.3345; 0.1656 0.6666 0.3345; 0.3311 0.8325 0.2718; 0.8311 0.3325 0.2718; 0.8335 0.8351 0.2712; 0.3335 0.3350 0.2712; 0.1771 0.1800 0.2090; 0.6771 0.6800 0.2090; 0.1554 0.6581 0.2074; 0.6554 0.1581 0.2074"}}, "run_times": ["a crystal's r²SCAN+rVV10 relaxation in VASP, with steps from PET-MAD (4 atoms): 283 s on 8 vCPUs (AMD EPYC).", "a search of the faces with the learned potential PET-MAD, 5 runs (20 to 86 atoms): 239 to 380 s each on 16 vCPUs (AMD EPYC).", "a film's r²SCAN+rVV10 relaxation in VASP, with steps from PET-MAD, 3 runs (86 atoms): 3,135 to 4,523 s each on 32 vCPUs (AMD EPYC, Intel Xeon).", "relaxations with the learned potential PET-MAD (86 atoms): 36 s on 8 vCPUs (AMD EPYC).", "a film's single points in VASP, in r²SCAN+rVV10, r²SCAN, PBEsol and the LDA, with Bader's charges by critic2 (86 atoms): 3,617 s on 32 vCPUs (AMD EPYC).", "a film's r²SCAN+rVV10 single point in VASP, as a triplet (86 atoms): 4,879 s on 32 vCPUs (AMD EPYC).", "a film's one-shot HSE06 single point in VASP, after one in r²SCAN+rVV10 (86 atoms): 4,075 s on 32 vCPUs (AMD EPYC).", "a crystal's single points in VASP, in r²SCAN+rVV10, r²SCAN, PBEsol and the LDA, with Bader's charges by critic2 (16 atoms): 358 s on 16 vCPUs (Intel Xeon).", "a crystal's one-shot HSE06 single point in VASP, after one in r²SCAN+rVV10 (16 atoms): 521 s on 16 vCPUs (AMD EPYC).", "a crystal's single points in VASP, in r²SCAN+rVV10, r²SCAN, PBEsol and the LDA, with Bader's charges by critic2, 2 runs (4 atoms): 164 to 258 s each on 8 vCPUs (AMD EPYC).", "a crystal's one-shot HSE06 single point in VASP, after one in r²SCAN+rVV10 (4 atoms): 370 s on 8 vCPUs (AMD EPYC).", "a film's relaxation in VASP, with steps from PET-MAD, with no result: 3,206 s on 16 vCPUs (AMD EPYC).", "a film's r²SCAN+rVV10 relaxation in VASP, with steps from PET-MAD, 3 runs (20 atoms): 825 to 2,782 s each on 16 vCPUs (AMD EPYC).", "a film's single points in VASP, in r²SCAN+rVV10, r²SCAN, PBEsol and the LDA, with Bader's charges by critic2 (20 atoms): 1,555 s on 16 vCPUs (Intel Xeon).", "a film's r²SCAN+rVV10 single point in VASP, as a triplet (20 atoms): 1,450 s on 16 vCPUs (AMD EPYC).", "a molecule's r²SCAN+rVV10 relaxation in VASP, and its single points in the other functionals (3 atoms): 457 s on 16 vCPUs (AMD EPYC)."]}